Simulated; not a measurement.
{"formula": "La2Cu3", "space_group": "Cmcm", "property": "electric field gradients and quadrupole couplings", "method": {"name": "r²SCAN", "program": "dft", "known_error": "In our tests on 74 crystals, none a known magnet or with a U, 83 quadrupole couplings lay typically 10% from the measured ones, but small ones can be far off, and in four salts with nearly degenerate d orbitals Fe's Mössbauer splittings were mostly 1.6 to 3 times too large."}, "notes": ["The gradients are for atoms at rest. Vzz is the tensor's principal value of largest size. A coupling is the size of eQVzz/h, for the isotope's tabulated quadrupole moment Q (Stone, IAEA, INDC(NDS)-0833, 2021). A site's number counts its element's sites in the structure's order.", "The gradients are those of the magnetic state, whose order, uneven filling of the orbitals or slight distortion can give a site a gradient or an asymmetry that the structure's symmetry forbids. Where it makes a site's atoms differ, the largest is given. An NQR line leaves out the hyperfine field of that order, which would split it."], "caution": "Some of these results are doubtful; see the notes after them.", "values": {"sites": {"La1": {"Vzz_1e21_V_per_m2": 1.48, "asymmetry": 0.2, "isotope": "139La", "quadrupole_coupling_size_MHz": 7.39, "highest_NQR_line_MHz": 1.58}, "La2": {"Vzz_1e21_V_per_m2": -3.0, "asymmetry": 0.95, "isotope": "139La", "quadrupole_coupling_size_MHz": 14.9, "highest_NQR_line_MHz": 2.89}, "Cu1": {"Vzz_1e21_V_per_m2": 6.45, "asymmetry": 0.05, "Vzz_axis": "along a", "isotope": "63Cu", "quadrupole_coupling_size_MHz": 34.3, "highest_NQR_line_MHz": 17.2}, "Cu2": {"Vzz_1e21_V_per_m2": 5.67, "asymmetry": 0.02, "Vzz_axis": "along a", "isotope": "63Cu", "quadrupole_coupling_size_MHz": 30.2, "highest_NQR_line_MHz": 15.1}, "Cu3": {"Vzz_1e21_V_per_m2": 5.51, "asymmetry": 0.22, "Vzz_axis": "along a", "isotope": "63Cu", "quadrupole_coupling_size_MHz": 29.3, "highest_NQR_line_MHz": 14.8}}}, "structure": {"cell": {"a": 3.873, "b": 26.856, "c": 4.317}, "sites": [["La", "4c", 0, 0.069, 0.25], ["La", "4c", 0, 0.7983, 0.25], ["Cu", "4c", 0, 0.3846, 0.25], ["Cu", "4c", 0, 0.4769, 0.25], ["Cu", "4c", 0, 0.6642, 0.25]], "relaxed_in": "r²SCAN", "starting_structure": "a calculated one from the Alexandria database"}, "ground_state": {"method": "r²SCAN", "program": "dft", "energy_above_hull_meV_per_atom": 9, "magnetic_order": "ferromagnetic", "kind_of_order_is_decided_in_this_method": false}, "notes_on_the_results": {"notes": ["By Löwdin's projections, Cu1's d orbitals hold 9.72 electrons, and dxy + dx²−y² − (dxz + dyz)/2 − dz² is 0.00, with z along the axis of Vzz; Cu2's d orbitals hold 9.73 electrons, and dxy + dx²−y² − (dxz + dyz)/2 − dz² is 0.00, with z along the axis of Vzz; Cu3's d orbitals hold 9.71 electrons, and dxy + dx²−y² − (dxz + dyz)/2 − dz² is 0.00, with z along the axis of Vzz. These counts move charge from anions to cations, so they compare only between sites with like neighbours, and to about 0.03 electron. A positive imbalance makes Vzz more positive, but uneven p orbitals, which aren't counted, often outweigh it.", "At La1 and La2, a coarser mesh of k-points may change the gradient by up to a quarter, or by 0.04 × 10²¹ V/m² where it is small.", "Where the asymmetry is near 1, Vzz's sign and axis say little.", "The remaining notes are on the crystal's structure and ground state.", "The magnetic order is undecided, since a rougher run with opposed spins, which are slight within the atomic spheres, ended near or below parallel spins and wasn't followed up. DFT often gives a metal weak moments that the real one lacks, so this one's may not be real."]}, "run_times": {"this_property": ["r²SCAN single point with electric field gradients, 2 runs (10 atoms, spin-polarised): 2.0 min (960 k-points) and 3.8 min (2,375 k-points) on 16 vCPUs (AMD EPYC).", "r²SCAN single point (10 atoms, 560 k-points, spin-polarised): 87 s on 16 vCPUs (AMD EPYC).", "Together these used 1.9 vCPU-hours."]}}